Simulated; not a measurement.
{"reaction": "[Co(C₂H₇O₇P₂)(H₂O)₄]²⁺ ⇌ [Co(C₂H₆O₇P₂)(H₂O)₄]⁺ + H⁺", "what": "Loss of a proton from Co(III) with 1 × 1-hydroxyethane-1,1-diphosphonate, at a net charge of +2", "ligand": {"name": "1-hydroxyethane-1,1-diphosphonate", "as_a_neutral_molecule": "C₂H₈O₇P₂", "SMILES_without_its_movable_protons,_and_with_its_donors_numbered": "[O-:1]P([O-:2])(=[O:3])C(C)([O-:7])P([O-:4])([O-:5])=[O:6]"}, "about": "An equilibrium in water at 25 °C and infinite dilution, of the sort that decides what wet etches, cleans and polishes dissolve and keep in solution. A complex here has one central atom, and is given in its lowest form found, with whatever number of bound waters that has. Ions and ligands are crossed to fill series, so many of these species would really precipitate, polymerise or react further, or form too slowly to be seen, and none of that is considered.", "series": ["Loss of a proton from M(III) with 1 × 1-hydroxyethane-1,1-diphosphonate, at a net charge of +2", "Loss of a proton from Co(III) with 1 × L, at a net charge of +2", "Loss of a proton from Co(III) with n × 1-hydroxyethane-1,1-diphosphonate, at a net charge of +4 − 2n", "Loss of a proton from Co(III) with 1 × 1-hydroxyethane-1,1-diphosphonate, at a net charge of q"], "method": {"solvent": "There are two models of the water, both inside a continuum. The fuller one gives each solute 12 explicit outer waters, beyond any that are bound to its centre. The other has no outer waters. The continuum has no hydrogen bonds, and hydrates small or highly charged ions too weakly, so without outer waters a reaction that neutralises charge is often too favourable by many powers of ten.", "structures": "The learned potential OrbMol-v2, with a cheap continuum and corrections from DFT, searched the number of bound waters, the donors, the protons' places, the shape and the conformation. The lowest forms were then relaxed in B3LYP-D4 by PySCF, in C-PCM water with SMD's radii, with def2-SVP on H to F, def2-TZVP on heavier atoms (less the main groups' f functions), and diffuse functions on N, chalcogens and halogens. They were ranked by their free energy in ωB97M-V, the main method, less 8 kJ/mol for each bound water, which is our estimate of its gain from outer waters. The lowest was given outer waters, as were any close second and any likely form with one or two more bound waters, which may last only among outer ones. The lowest of those was then taken, by that method and the potential's vibrations, or by DFT's own where those were in doubt. It's used in every method. The model with no outer waters uses the form from which that cluster was begun, which needn't be its own lowest. Except under its clusters, a species is described below as it is with no outer waters.", "outer_waters": "The learned potential searched about 250 arrangements of the outer waters on that form, and B3LYP-D4 relaxed the whole of the likeliest cluster in which the solute keeps its protons and ligands. Its vibrations are from one-sided differences of DFT's forces, less the potential's estimate of their anharmonic error. A solute X has the chemical potential of X(H₂O)₁₂, less that of (H₂O)₁₂ at a twelfth of the liquid's concentration. One minimum so stands for the liquid's many arrangements. Bound waters may come off as it relaxes, which leaves more than 12 outer ones, and those further ones are subtracted at water's own chemical potential. The solute's conformation isn't searched again among the waters, so it may keep an inner hydrogen bond that they would really open. A free ligand, or an ion with only water's ligands, usually has the mean of two or three independent searches. Any CCSD(T) value with outer waters is ωB97M-V's, plus what CCSD(T) changes in the reaction without them, in which each proton is for this counted as H₃O⁺ less H₂O. There is none if a species has another form among the waters.", "free_energies": "All methods share the terms for nuclear motion: a rigid rotor with B3LYP-D4's unscaled harmonic vibrations, from differences of its forces, with Grimme's free-rotor entropy for modes under about 100 cm⁻¹. Small imaginary wavenumbers, which waters' nearly free turns often give, count as real. The terms include the spin's multiplicity and the symmetry number, which for a complex and its clusters is that of its donors on the nearest ideal polyhedron, halved if it's chiral and its ligand isn't. A linear complex has the whole molecule's, if that is larger. Other forms, conformers and orbital degeneracy aren't counted. Solutes are at 1 mol/L, and water is the pure liquid.", "stand_ins": "So it searched again, with a closed-shell element standing in for the centre, for the forms of [Co(C₂H₇O₇P₂)(H₂O)₄]²⁺, and for the forms of [Co(C₂H₆O₇P₂)(H₂O)₄]⁺. DFT relaxed both results with the real element, and the second was taken if it was clearly lower or a new form.", "energies": "Final energies are single points by PySCF, in the def2-TZVPD basis with density fitting, in SMD's continuum of water at 25 °C, with SMD18's radii for Br and I and at least 2 Å for each metal. Elements past Kr have def2's scalar-relativistic core potentials, and there is no other relativity, no spin–orbit coupling and no counterpoise correction. The second continuum is C-PCM, with 1.2 times the van der Waals radii (1.32 Å for H, and at least 2.4 Å for metals) and no surface tensions. The values in a vacuum are on the same structures. There most ions with two or more negative charges don't bind their last electrons, which only the basis holds in.", "water": "With outer waters, a water molecule's chemical potential is the step from (H₂O)₁₂ to (H₂O)₁₃, by the means of about 16 searches of each. Without them, it's that of one molecule in the continuum, at 55.34 mol/L.", "protons": "With outer waters, the proton's chemical potential is calculated, as the step from (H₂O)₁₂ to H⁺(H₂O)₁₂. Without them it isn't calculated: its hydration free energy is −1112.5 kJ/mol, which Tissandier and colleagues derived from measurements (as given by Kelly, Cramer and Truhlar, J. Phys. Chem. B 111, 408).", "properties": "Charges, spins and Wiberg's bond orders are of ωB97M-V's orbitals in SMD, in intrinsic atomic orbitals that are built on the free atoms' Hartree–Fock orbitals. The frontier levels are that calculation's too, where the lowest empty one is often a diffuse state, and the dipole is about the centre of mass.", "tests": "Of 464 species that were searched again with twice the starts, 13 came out over 14 kJ/mol lower with outer waters, which is 2.5 powers of ten in a constant, and 13 as much higher. The largest fall was 25 kJ/mol. Of 925 searches of outer waters on ions that had several, 1 ended over 25 kJ/mol above their middle one, or the lower of two. Such a stray is left out, but wouldn't be noticed in a complex with a ligand, which nearly always has only one. In 189 reactions with no outer waters, ωB97M-V/def2-QZVPPD was 2.9 kJ/mol from the main method on average (4.2% of their free energies' mean size). In 189 reactions with no outer waters, ωB97M-V by Psi4 was 0.9 kJ/mol from the main method on average (1.3% of their free energies' mean size).", "runs": "The runs below include those on rival forms, whose warnings needn't apply to the forms that are used."}, "results": [{"model": "with 12 outer waters", "equation": "[Co(C₂H₇O₇P₂)(H₂O)₄]²⁺ ⇌ [Co(C₂H₆O₇P₂)(H₂O)₄]⁺ + H⁺", "known_error": "Against 183 pKa values of complexes and oxoacids that were measured, or follow from measured constants, ωB97M-V's values with 12 outer waters were 1.6 powers of ten off on average (26% of their mean size), with a mean error of −0.3. The other methods' average misses were: PBE0-D3(BJ) 2.2, r²SCAN-D4 2.6, CCSD(T) 2.1 (on 81). Between like-charged cases that differ only in the ion or the ligand, the 1548 changes were off by 55% of their measured mean size, and 90% of the 1221 of a power of ten or more had the right sign. Within one oxidation state, the 563 changes were off by 80% of their measured mean size, and 85% of the 362 of a power of ten or more had the right sign. The check of ωB97M-V, whose marks were 2 powers of ten, 50% and 85%, was missed. For the 27 with this case's charges, the mean error was −0.4, with a standard deviation of 1.6. For the 4 with this ligand, the mean error was +0.4. Too few have this ion to give an error for those.", "scatter": "Independent searches of one solute's outer waters scatter by about 6 kJ/mol, which here is a standard deviation of about 1.4 in the value.", "pKa": {"ωB97M-V": -0.4, "PBE0-D3(BJ)": -1.4, "r²SCAN-D4": -1.5}, "agreement": "The 3 methods agree in sign, and span 1.1. They share the structures and the model of the water, whose errors aren't in that spread."}, {"model": "with no outer waters", "equation": "[Co(C₂H₇O₇P₂)(H₂O)₄]²⁺ ⇌ [Co(C₂H₆O₇P₂)(H₂O)₄]⁺ + H⁺", "known_error": "Against 184 pKa values of complexes and oxoacids that were measured, or follow from measured constants, ωB97M-V's values with no outer waters were 3.7 powers of ten off on average (61% of their mean size), with a mean error of −1.6. The other methods' average misses were: PBE0-D3(BJ) 3.7, r²SCAN-D4 3.6, LC-ωPBE-D3(BJ) 3.8, CCSD(T) 4.3 (on 98). Between like-charged cases that differ only in the ion or the ligand, the 1583 changes were off by 91% of their measured mean size, and 87% of the 1256 of a power of ten or more had the right sign. Within one oxidation state, the 564 changes were off by 118% of their measured mean size, and 85% of the 363 of a power of ten or more had the right sign. The check of ωB97M-V, whose marks were 2 powers of ten, 50% and 85%, was missed. For the 27 with this case's charges, the mean error was −3.1, with a standard deviation of 2.6. For the 4 with this ligand, the mean error was +0.4. Too few have this ion to give an error for those.", "pKa": {"ωB97M-V": -9.4, "PBE0-D3(BJ)": -7.4, "r²SCAN-D4": -9.0, "LC-ωPBE-D3(BJ)": -7.0}, "agreement": "The 4 methods agree in sign, and span 2.4, or 26% of ωB97M-V's value. They share the structures and the model of the water, whose errors aren't in that spread.", "in_another_continuum": {"ωB97M-V in C-PCM": -12.3}}], "free_energy's_parts_kJ_per_mol": {"ωB97M-V energy in a vacuum": 609.0, "ωB97M-V SMD solvation": 500.1, "the protons' cited hydration": -1112.5, "B3LYP-D4 nuclear motion, with spin and symmetry": -49.9, "total with no outer waters": -53.4, "ωB97M-V change to the model with outer waters": 50.9, "total with 12 outer waters": -2.5}, "species": [{"species": "[Co(C₂H₇O₇P₂)(H₂O)₄]²⁺", "spin": "singlet", "spins_tried": ["singlet", "quintet"], "coordination_number": 6, "shape": "octahedral", "opposite_each_other": ["H₂O and H₂O", "H₂O and phosphoryl O of C₂H₇O₇P₂", "H₂O and phosphoryl O of C₂H₇O₇P₂"], "bonds_to_the_centre": [{"donor": "phosphoryl O of C₂H₇O₇P₂", "B3LYP-D4_lengths_Å": [1.883, 1.902], "ωB97M-V_bond_orders": [0.42, 0.36]}, {"donor": "H₂O", "B3LYP-D4_lengths_Å": [1.921, 1.922, 1.924, 1.933], "ωB97M-V_bond_orders": [0.36, 0.35, 0.36, 0.32]}], "ωB97M-V_charges_e": {"Co": 1.51, "C₂H₇O₇P₂": -0.34, "H₂O, on average": 0.21}, "the_ligands'_movable_protons_are_on": {"phosphoryl O": 3, "alcohol O": 1}, "most_positive_proton": {"on": "O", "ωB97M-V_charge_e": 0.46, "B3LYP-D4_bond_length_Å": 0.976}, "ωB97M-V_levels_eV": {"highest filled": -10.735, "lowest empty": -1.255}, "ωB97M-V_dipole_D": 13.55, "ωB97M-V_SMD_solvation_energy_kJ_per_mol": -883.8, "B3LYP-D4_zero_point_energy_kJ_per_mol": 592.4, "symmetry_number": 2, "searched": {"relaxations by the learned potential": 812, "constitutions ranked by DFT": 75, "forms that DFT began to relax": 25}, "other_forms": [{"form": "[Co(C₂H₇O₇P₂)(H₂O)₄]²⁺", "spin": "singlet", "shape": "octahedral", "donors": {"phosphoryl O of C₂H₇O₇P₂": 2, "H₂O": 4}, "the_ligands'_movable_protons_are_on": {"phosphoryl O": 3, "alcohol O": 1}, "free_energy_above_it_with_no_outer_waters_kJ_per_mol": {"ωB97M-V": 6.1, "PBE0-D3(BJ)": 6.5, "r²SCAN-D4": 6.7, "LC-ωPBE-D3(BJ)": 6.8}}, {"form": "[Co(C₂H₇O₇P₂)(H₂O)₅]²⁺", "spin": "singlet", "shape": "octahedral", "donors": {"phosphoryl O of C₂H₇O₇P₂": 1, "H₂O": 5}, "the_ligands'_movable_protons_are_on": {"phosphoryl O": 3, "alcohol O": 1}, "free_energy_above_it_with_no_outer_waters_kJ_per_mol": {"ωB97M-V": 15.9, "PBE0-D3(BJ)": 8.9, "r²SCAN-D4": 8.0, "LC-ωPBE-D3(BJ)": 15.3}}, {"form": "[Co(C₂H₇O₇P₂)(H₂O)₅]²⁺", "spin": "quintet", "shape": "octahedral", "donors": {"phosphoryl O of C₂H₇O₇P₂": 1, "H₂O": 5}, "the_ligands'_movable_protons_are_on": {"phosphoryl O": 4}, "free_energy_above_it_with_no_outer_waters_kJ_per_mol": {"ωB97M-V": 28.3, "PBE0-D3(BJ)": -0.8, "r²SCAN-D4": 70.3, "LC-ωPBE-D3(BJ)": 33.4}}], "B3LYP-D4_harmonic_wavenumbers_cm⁻¹": "51 69 100 136 144 156 164 181 196 201 206 210 213 218 222 234 240 258 262 278 286 290 318 320 339 348 359 366 381 389 415 434 448 452 473 487 502 515 544 562 584 617 645 690 777 779 782 804 825 889 898 912 942 956 966 1008 1022 1027 1066 1096 1120 1127 1140 1190 1320 1389 1434 1443 1560 1587 1598 1608 3047 3138 3154 3417 3460 3504 3689 3695 3712 3714 3734 3736 3738 3758 3769", "B3LYP-D4_atoms_Å": "Co 0.000 0.000 0.000; O -0.365 1.436 -1.192; P -1.613 2.078 -1.756; O -2.012 3.426 -1.071; O -1.409 2.545 -3.232; C -2.988 0.870 -1.606; C -4.330 1.433 -2.060; O -2.602 -0.302 -2.326; P -2.954 0.437 0.194; O -1.771 -0.534 0.349; O -2.834 1.701 0.980; O -4.274 -0.339 0.562; H -4.272 1.736 -3.116; H -4.616 2.306 -1.457; H -5.101 0.657 -1.952; O -0.031 -1.240 -1.468; O -0.085 1.187 1.511; O 0.601 -1.404 1.166; O 1.862 0.388 -0.343; H -2.351 3.274 -0.157; H -0.964 1.919 -3.834; H -2.837 -0.201 -3.265; H -4.395 -1.218 0.156; H 0.677 -1.059 -2.112; H -0.884 -1.107 -1.948; H 0.524 1.943 1.427; H -0.996 1.571 1.559; H 0.168 -1.362 2.039; H 0.385 -2.284 0.803; H 1.998 1.305 -0.645; H 2.438 0.261 0.433", "forms_compared_with_outer_waters": {"about": "Each is from its own search, and as DFT left it. Their free energies are by ωB97M-V and the learned potential's vibrations, and are unsure by about 10 kJ/mol. ", "forms": [{"form": "[Co(C₂H₇O₇P₂)(H₂O)₄]²⁺", "spin": "singlet", "shape": "octahedral", "donors": {"phosphoryl O of C₂H₇O₇P₂": 2, "H₂O": 4}, "the_ligands'_movable_protons_are_on": {"phosphoryl O": 3, "alcohol O": 1}, "free_energy_kJ_per_mol": 0}, {"form": "[Co(C₂H₇O₇P₂)(H₂O)₅]²⁺", "spin": "singlet", "shape": "octahedral", "donors": {"phosphoryl O of C₂H₇O₇P₂": 1, "H₂O": 5}, "the_ligands'_movable_protons_are_on": {"phosphoryl O": 3, "alcohol O": 1}, "free_energy_kJ_per_mol": 11}]}, "its_clusters_with_outer_waters": [{"hydrogen_bonds_given_to_the_outer_waters": 10, "hydrogen_bonds_taken_from_them": 4, "ωB97M-V_charge_on_them_e": 0.92, "B3LYP-D4_bonds_to_the_centre_Å": {"phosphoryl O of C₂H₇O₇P₂": [1.899, 1.909], "H₂O": [1.909, 1.918, 1.922, 1.925]}, "ωB97M-V_chemical_potential_less_that_with_no_outer_waters_kJ_per_mol": -106.1}], "the_first_cluster's_B3LYP-D4_atoms_Å": "Co 0.000 0.000 0.000; O -0.599 1.563 -0.898; P -1.802 1.933 -1.745; O -2.255 3.381 -1.450; O -1.508 1.845 -3.271; C -3.149 0.729 -1.388; C -4.528 1.262 -1.773; O -2.837 -0.500 -2.054; P -3.043 0.338 0.426; O -1.745 -0.492 0.596; O -3.142 1.577 1.250; O -4.251 -0.608 0.741; H -4.546 1.555 -2.833; H -4.792 2.137 -1.165; H -5.279 0.476 -1.611; O -0.277 -1.114 -1.536; O 0.290 1.035 1.597; O 0.774 -1.488 0.940; O 1.739 0.443 -0.650; H -2.146 3.711 -0.428; H -0.501 1.894 -3.535; H -3.013 -0.414 -3.031; H -4.290 -1.541 0.315; H 0.345 -0.914 -2.299; H -1.214 -1.001 -1.853; H 0.478 2.006 1.391; H -0.516 1.028 2.141; H 0.349 -1.651 1.836; H 0.661 -2.339 0.433; H 1.901 1.410 -0.824; H 2.500 0.050 -0.152; O -1.974 3.982 0.930; H -2.352 3.124 1.251; H -0.998 3.902 1.044; O -4.359 -3.004 -0.167; H -3.495 -3.297 0.222; H -4.238 -3.046 -1.129; O 0.760 3.541 0.977; H 1.375 4.031 1.544; H 1.190 3.477 0.091; O -0.381 -2.188 3.214; H -1.077 -2.689 2.737; H -0.856 -1.483 3.682; O 1.468 -0.705 -3.478; H 2.320 -1.030 -3.075; H 1.324 -1.245 -4.271; O 3.575 -1.112 0.483; H 2.865 -1.526 1.008; H 4.283 -0.886 1.106; O 0.963 1.919 -3.780; H 1.253 0.967 -3.739; H 1.210 2.249 -4.658; O -3.124 -0.072 -4.694; H -2.643 -0.704 -5.251; H -2.523 0.689 -4.596; O -1.983 -3.218 1.105; H -1.886 -2.260 0.898; H -1.256 -3.635 0.601; O 0.316 -3.717 -0.470; H 0.150 -3.250 -1.307; H 0.993 -4.386 -0.658; O 3.747 -1.572 -2.306; H 3.972 -2.495 -2.498; H 3.731 -1.508 -1.328; O 2.027 2.983 -1.422; H 1.669 2.773 -2.316; H 2.929 3.308 -1.564"}, {"species": "[Co(C₂H₆O₇P₂)(H₂O)₄]⁺", "spin": "singlet", "spins_tried": ["singlet", "quintet"], "coordination_number": 6, "shape": "octahedral", "opposite_each_other": ["H₂O and H₂O", "H₂O and phosphoryl O of C₂H₆O₇P₂", "H₂O and phosphoryl O of C₂H₆O₇P₂"], "bonds_to_the_centre": [{"donor": "phosphoryl O of C₂H₆O₇P₂", "B3LYP-D4_lengths_Å": [1.887, 1.891], "ωB97M-V_bond_orders": [0.43, 0.42]}, {"donor": "H₂O", "B3LYP-D4_lengths_Å": [1.924, 1.928, 1.937, 1.942], "ωB97M-V_bond_orders": [0.36, 0.36, 0.31, 0.31]}], "ωB97M-V_charges_e": {"Co": 1.5, "C₂H₆O₇P₂": -1.19, "H₂O, on average": 0.17}, "the_ligands'_movable_protons_are_on": {"phosphoryl O": 2, "alcohol O": 1}, "most_positive_proton": {"on": "O", "ωB97M-V_charge_e": 0.453, "B3LYP-D4_bond_length_Å": 0.974}, "ωB97M-V_levels_eV": {"highest filled": -10.205, "lowest empty": -0.842}, "ωB97M-V_dipole_D": 17.01, "ωB97M-V_SMD_solvation_energy_kJ_per_mol": -383.7, "B3LYP-D4_zero_point_energy_kJ_per_mol": 559.9, "symmetry_number": 2, "searched": {"relaxations by the learned potential": 924, "constitutions ranked by DFT": 94, "forms that DFT began to relax": 26}, "other_forms": [{"form": "[Co(C₂H₆O₇P₂)(H₂O)₃]⁺", "spin": "quintet", "shape": "octahedral", "donors": {"phosphoryl O of C₂H₆O₇P₂": 2, "alcohol O of C₂H₆O₇P₂": 1, "H₂O": 3}, "the_ligands'_movable_protons_are_on": {"phosphoryl O": 3}, "free_energy_above_it_with_no_outer_waters_kJ_per_mol": {"ωB97M-V": 6.1, "PBE0-D3(BJ)": -23.2, "r²SCAN-D4": 31.4, "LC-ωPBE-D3(BJ)": 7.1}}, {"form": "[Co(C₂H₆O₇P₂)(H₂O)₅]⁺", "spin": "singlet", "shape": "octahedral", "donors": {"phosphoryl O of C₂H₆O₇P₂": 1, "H₂O": 5}, "the_ligands'_movable_protons_are_on": {"phosphoryl O": 2, "alcohol O": 1}, "free_energy_above_it_with_no_outer_waters_kJ_per_mol": {"ωB97M-V": 31.0, "PBE0-D3(BJ)": 28.3, "r²SCAN-D4": 26.8, "LC-ωPBE-D3(BJ)": 32.0}}], "B3LYP-D4_harmonic_wavenumbers_cm⁻¹": "40 107 121 125 150 157 163 165 186 192 200 209 215 228 231 240 259 264 276 280 284 308 321 324 339 352 376 415 421 429 437 441 465 469 475 485 516 525 575 594 631 638 646 785 795 800 809 838 863 886 930 961 974 993 1017 1046 1068 1078 1118 1129 1152 1176 1326 1388 1433 1448 1574 1583 1610 1615 3009 3029 3050 3138 3161 3693 3698 3702 3705 3720 3743 3746 3775 3775", "B3LYP-D4_atoms_Å": "Co 0.000 0.000 0.000; O 1.257 -1.033 0.964; P 2.612 -1.465 0.358; O 3.413 -2.205 1.502; O 3.361 -0.341 -0.297; C 2.290 -2.778 -0.904; C 2.469 -4.202 -0.382; O 3.171 -2.584 -2.013; P 0.551 -2.525 -1.507; O 0.301 -0.996 -1.575; O 0.565 -3.055 -3.001; O -0.469 -3.268 -0.706; H 3.518 -4.360 -0.096; H 2.205 -4.921 -1.172; H 1.828 -4.386 0.489; O -1.352 -1.211 0.648; O 1.332 1.279 -0.540; O -1.375 0.982 -0.947; O -0.347 1.114 1.553; H -2.233 -0.935 0.337; H -1.302 0.849 -1.910; H 0.393 1.723 1.728; H 1.180 1.579 -1.454; H 3.407 -1.641 -2.078; H 1.378 -2.832 -3.494; H 3.736 -1.642 2.230; H -0.453 0.584 2.364; H -1.353 1.945 -0.800; H 2.228 0.816 -0.539; H -1.176 -2.112 0.233", "its_clusters_with_outer_waters": [{"hydrogen_bonds_given_to_the_outer_waters": 7, "hydrogen_bonds_taken_from_them": 4, "ωB97M-V_charge_on_them_e": 0.52, "B3LYP-D4_bonds_to_the_centre_Å": {"phosphoryl O of C₂H₆O₇P₂": [1.891, 1.901], "H₂O": [1.904, 1.915, 1.938, 1.941]}, "ωB97M-V_chemical_potential_less_that_with_no_outer_waters_kJ_per_mol": -62.3}], "the_first_cluster's_B3LYP-D4_atoms_Å": "Co 0.000 0.000 0.000; O 1.038 -1.258 0.977; P 2.508 -1.617 0.653; O 2.999 -2.509 1.842; O 3.372 -0.405 0.404; C 2.511 -2.645 -0.886; C 2.578 -4.145 -0.607; O 3.641 -2.283 -1.679; P 0.938 -2.225 -1.807; O 0.658 -0.717 -1.622; O 1.261 -2.416 -3.330; O -0.190 -3.111 -1.357; H 3.534 -4.386 -0.121; H 2.510 -4.705 -1.551; H 1.758 -4.462 0.048; O -1.460 -1.276 0.084; O 1.410 1.280 -0.009; O -1.141 1.133 -1.040; O -0.640 0.759 1.664; H -2.214 -0.909 -0.409; H -0.746 1.325 -1.936; H -0.034 1.499 1.976; H 1.448 1.928 -0.766; H 3.829 -1.337 -1.553; H 1.408 -1.546 -3.857; H 2.770 -2.080 2.756; H -0.597 0.078 2.399; H -1.424 2.012 -0.651; H 2.281 0.799 0.030; H -1.167 -2.087 -0.425; O -0.248 -3.315 2.384; H 0.201 -2.691 1.779; H -0.718 -3.936 1.783; O 0.467 4.491 0.463; H 0.755 3.912 1.202; H -0.467 4.221 0.308; O -1.185 -5.002 0.378; H -2.135 -5.040 0.188; H -0.815 -4.393 -0.301; O 1.542 3.319 -1.706; H 2.445 3.629 -1.874; H 1.185 3.875 -0.957; O 1.532 -0.218 -4.639; H 1.032 0.502 -4.180; H 2.452 0.088 -4.668; O -2.037 3.432 -0.057; H -2.678 3.873 -0.635; H -2.548 3.090 0.722; O 2.366 -1.248 3.992; H 1.386 -1.151 3.974; H 2.705 -0.360 3.731; O 3.258 1.118 2.800; H 3.457 0.673 1.946; H 4.086 1.539 3.077; O -0.447 -0.970 3.694; H -0.622 -1.883 3.358; H -1.048 -0.833 4.442; O 0.052 1.775 -3.370; H 0.623 2.443 -2.919; H -0.495 2.275 -3.995; O 0.984 2.657 2.577; H 1.843 2.173 2.672; H 0.758 2.968 3.467; O -3.054 2.136 2.081; H -3.845 1.609 1.891; H -2.299 1.517 1.973"}], "run_times": ["a search by a learned potential (OrbMol-v2, with a cheap continuum), with single points and forces by B3LYP-D4 in C-PCM water in PySCF, 4 runs (33 to 34 atoms): 1,323 to 4,578 s each on 16 vCPUs (AMD EPYC, Intel Xeon).", "relaxation of the likeliest forms by B3LYP-D4 in C-PCM water, in PySCF, 6 runs (33 to 34 atoms): 1,415 to 6,356 s each on 16 vCPUs (AMD EPYC, Intel Xeon).", "a search by a learned potential (OrbMol-v2, with a cheap continuum and a closed-shell stand-in for the centre), with single points and forces by B3LYP-D4 in C-PCM water in PySCF, 2 runs (33 to 34 atoms): 2,693 to 2,840 s each on 16 vCPUs (AMD EPYC).", "a search by a learned potential (OrbMol-v2, with a cheap continuum), with single points by B3LYP-D4 in C-PCM water in PySCF (3 atoms): 18 s on 8 vCPUs (AMD EPYC).", "relaxation of the likeliest forms by B3LYP-D4 in C-PCM water, in PySCF (3 atoms): 17 s on 4 vCPUs (AMD EPYC).", "vibrations by B3LYP-D4 in C-PCM water, in PySCF (3 atoms): 5 s on 4 vCPUs (AMD EPYC).", "def2-TZVPD single points in PySCF, in four functionals in SMD water, and in ωB97M-V also in C-PCM and a vacuum (3 atoms): 11 s on 4 vCPUs (AMD EPYC).", "def2-TZVPD single points in PySCF, in four functionals in SMD water, and in ωB97M-V also in C-PCM and a vacuum, 18 runs (27 to 34 atoms): 1,367 to 4,245 s each on 8 vCPUs (AMD EPYC, Intel Xeon).", "vibrations by B3LYP-D4 in C-PCM water, in PySCF, 8 runs (27 to 34 atoms): 1,287 to 2,093 s each on 32 vCPUs (AMD EPYC, Intel Xeon).", "a search of outer waters by a learned potential (OrbMol-v2, with a cheap continuum), 4 runs (66 to 70 atoms): 1,506 to 2,799 s each on 32 vCPUs (AMD EPYC).", "relaxation with outer waters by B3LYP-D4 in C-PCM water, in PySCF, 4 runs (66 to 70 atoms): 1,475 to 5,787 s each on 32 vCPUs (AMD EPYC).", "def2-TZVPD single points in PySCF, in three functionals in SMD water, 3 runs (66 to 70 atoms): 1,215 to 3,308 s each on 60 vCPUs (Intel Xeon).", "vibrations with outer waters by B3LYP-D4 in C-PCM water, in PySCF, 10 runs (66 to 67 atoms): 2,988 to 8,203 s each on 32 vCPUs (AMD EPYC, Intel Xeon)."]}